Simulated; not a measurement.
{"formula": "NaNb3Cl8", "space_group": "R-3m", "property": "band gap", "method": {"name": "HSE06, without phonons or spin–orbit coupling", "program": "dft", "known_error": "In our one test on a magnet of a 4d or 5d metal HSE06's gap was about 2 eV wider than the measured one, and in 44 magnetic insulators of 3d metals it missed by 0.7 eV on average."}, "notes": ["HSE06's band edges were sought on its k-mesh, at points where the ground state's bands lie at or near their edges, and where its own levels pointed to a narrower gap. So a place that symmetry doesn't fix is usually taken from those bands, and is only rough.", "An atomic sphere holds only a third to three quarters of a 4d or 5d ion's spin.", "Coordinates of k are in the reciprocal axes of the conventional cell.", "The remaining notes are on the crystal's structure and ground state.", "r²SCAN can choose the wrong magnetic order, or give one to a crystal that really has none."], "caution": "The crystal's structure or ground state is in some doubt; see the notes after the results.", "structure": {"cell": {"a": 6.811, "c": 42.197}, "sites": [["Na", "3a", 0, 0, 0], ["Na", "3b", 0, 0, 0.5], ["Nb", "18h", 0.1347, 0.8653, 0.0882], ["Cl", "6c", 0, 0, 0.1324], ["Cl", "6c", 0, 0, 0.3903], ["Cl", "18h", 0.1648, 0.8352, 0.2122], ["Cl", "18h", 0.1646, 0.8354, 0.9524]], "relaxed_in": "r²SCAN", "starting_structure": "a calculated one from the Materials Cloud three-dimensional crystals database, as copied in the data set Massive Atomic Diversity"}, "values": {"band_gap_eV": 1.75, "gap_type": "indirect, but nearly direct", "valence_top_at": "Γ", "conduction_bottom_at": "near k = (0.33, 0.33, 0)", "least_direct_gap_eV": 1.77, "least_direct_gap_at": "Γ", "sizes_of_the_largest_moments_within_atomic_spheres_μB": {"Nb": 0.67}}, "ground_state": {"method": "r²SCAN", "program": "dft", "energy_above_hull_meV_per_atom": 35, "band_gap_eV": 1.1, "magnetic_order": "antiferromagnetic"}, "notes_on_the_results": {"notes": ["The remaining notes are on the crystal's structure and ground state.", "In its magnetic order, a distortion shifts atoms by up to 0.02 Å, which is averaged out in the structure that is given."]}, "run_times": {"this_property": ["HSE06 single point with band energies (24 atoms, 15 k-points, bands at 5 k-points, spin-polarised): 2.0 min on 16 vCPUs (AMD EPYC)."]}}